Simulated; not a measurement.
{"material": "TaB₂ on O-terminated diamond(001)", "family": "contacts to diamond", "design": {"semiconductor": "diamond", "face": "(001)", "contact": "TaB2", "termination": "O"}, "name": "TaB₂ on O-terminated diamond(001)", "semiconductor": "diamond", "semiconductor_face": "(001)", "contact": "TaB2", "contact_structure": "AlB₂ type", "contact_space_group": "P6/mmm", "spin": "none, so any magnetic order is left out", "terminating_element": "O", "segregated_element": null, "method": "Periodic cells of alternating semiconductor and contact, each with two interfaces and its own orientation of the contact, which takes the strain. The learned potential PET-MAD chose each cell's endings and arrangement. Our DFT code then relaxed all but the semiconductor's middle in r²SCAN (PAW, 480 eV). A barrier joins r²SCAN's Fermi level to the bulk's HSE06 band edges through the electrostatic potential in that middle, with spin–orbit coupling in the valence edge. It and the interface energy are means of the cell's two interfaces. The interface energy is against the bulk semiconductor and the strained contact, whose strain energy is the learned potential's, at the chemical potentials given, which are in the middle of any range that is left free, and against the pure element for any added atoms. That with no reservoir has each cell at the potentials that favour it least, of those that the two crystals allow. A relaxation has settled once its forces are under 0.12 eV/Å and the next step promises under 0.03 eV, or once they are under 0.35 eV/Å and two steps have gained under 0.03 eV.", "check_against_measurements": {"summary": "This method failed its comparison with measurements on such contacts. Against published hole barriers of 38 contacts on bare or terminated diamond, it was 0.62 eV off (root mean square), and 0.31 eV too high on average. The difference between two contacts or terminations was 0.66 eV off, which ties with the 0.67 eV of predicting none. Compounds and interface energies are unchecked. That comparison came before terminated faces were made to keep their order, and a rerun of most of those cases was no better. The calculated gap is 5.30 eV, against a measured 5.47 (as quoted by Baumann and Nemanich, Journal of Applied Physics 83, 2072, 1998). So these values are this method's, and aren't known to be a real contact's.", "properties": {}}, "notes": ["with one cell, the barrier is that of the arrangement found, and another search could give a different one", "the interface energy includes the added atoms' binding, against their own gas or crystal, so it can be negative", "every interface is clean and at 0 K; the search lets the outer 3 to 4 Å of each crystal mix, which for a reactive metal can take up most or all of the contact, as that may be only 11 Å thick", "the search is short and can miss the lowest arrangement, and the barriers have no image lowering or band bending", "the k-mesh is shifted to leave out the zone's centre, so states at a band's very edge aren't sampled; a negative barrier means that the Fermi level lies in the band, and its size is rough", "VASP supplied the band edges' small steps from the k-mesh to the true extrema, and the spin–orbit shift", "each face has one terminating atom for each of its outer atoms, and the search favoured arrangements that keep that layer on it under the contact"], "electron_barrier_eV": 3.83, "hole_barrier_eV": 1.47, "hse06_band_gap_eV": 5.3, "interface_energy_J_per_m2": -3.59, "interface_energy_with_no_reservoir_J_per_m2": -2.79, "values_are": "means over the cells", "cells_without_a_result": 0, "barrier_standard_error_eV": 0.52, "barrier_standard_error_is": "from the 0.52 eV by which such a contact's cells usually scatter", "chemical_potentials_against_the_elements_eV": {"C": 0.0, "Ta": -1.02, "B": -0.51}, "cells": [{"contact_face": "(10-10)", "contact_strains_percent": [3.1, -3.7], "area_angstrom2": 50.7, "formula": "C144B50O16Ta30", "electron_barrier_eV": 3.83, "hole_barrier_eV": 1.47, "interface_energy_J_per_m2": -3.59, "rough_electron_barriers_at_the_semiconductors_upper_and_lower_faces_from_the_field_in_its_middle_eV": [3.89, 3.76], "k_mesh": [4, 4, 1], "largest_force_eV_per_angstrom": 0.237, "relaxation_settled": true, "thickest_mixed_layer_angstrom": 0.0, "contact_atoms": 80, "contact_atoms_over_3.6_angstrom_from_the_semiconductors": 70, "structure_from_the_learned_potential": {"lattice_angstrom": [[5.035, 5.035, 0.0], [-5.035, 5.035, 0.0], [-1.136, 3.42, 34.197]], "species": ["Ta", "Ta", "Ta", "Ta", "Ta", "B", "B", "B", "B", "B", "B", "B", "B", "B", "B", "Ta", "Ta", "Ta", "Ta", "Ta", "O", "O", "O", "O", "O", "O", "O", "O", "C", "C", "C", "C", "C", "C", "C", "C", "C", "C", "C", "C", "C", "C", "C", "C", "C", "C", "C", "C", "C", "C", "C", "C", "C", "C", "C", "C", "C", "C", "C", "C", "C", "C", "C", "C", "C", "C", "C", "C", "C", "C", "C", "C", "C", "C", "C", "C", "C", "C", "C", "C", "C", "C", "C", "C", "C", "C", "C", "C", "C", "C", "C", "C", "C", "C", "C", "C", "C", "C", "C", "C", "C", "C", "C", "C", "C", "C", "C", "C", "C", "C", "C", "C", "C", "C", "C", "C", "C", "C", "C", "C", "C", "C", "C", "C", "C", "C", "C", "C", "C", "C", "C", "C", "C", "C", "C", "C", "C", "C", "C", "C", "C", "C", "C", "C", "C", "C", "C", "C", "C", "C", "C", "C", "C", "C", "C", "C", "C", "C", "C", "C", "C", "C", "C", "C", "C", "C", "C", "C", "C", "C", "C", "C", "O", "O", "O", "O", "O", "O", "O", "O", "Ta", "Ta", "Ta", "Ta", "Ta", "B", "B", "B", "B", "B", "B", "B", "B", "B", "B", "Ta", "Ta", "Ta", "Ta", "Ta", "B", "B", "B", "B", "B", "B", "B", "B", "B", "B", "Ta", "Ta", "Ta", "Ta", "Ta", "B", "B", "B", "B", "B", "B", "B", "B", "B", "B", "Ta", "Ta", "Ta", "Ta", "Ta", "B", "B", "B", "B", "B", "B", "B", "B", "B", "B"], "cartesian_positions_angstrom": [[0.754, 7.295, -12.619], [-3.26, 5.289, -12.619], [3.782, 6.292, -12.6], [2.786, 3.28, -12.593], [-0.256, 4.269, -12.594], [-0.198, 9.307, -11.71], [-2.311, 3.278, -11.709], [-1.254, 6.292, -11.677], [0.76, 2.272, -11.676], [1.767, 5.279, -11.676], [0.262, 0.764, -10.851], [2.265, 6.784, -10.85], [-0.768, 7.806, -10.83], [-1.738, 4.775, -10.83], [1.264, 3.775, -10.806], [-0.846, 2.77, -9.911], [3.376, 4.772, -9.907], [0.275, 5.831, -9.865], [-2.78, 6.75, -9.868], [1.265, 8.809, -9.726], [0.239, 7.424, -8.454], [-2.751, 5.167, -8.453], [0.3, 2.348, -8.408], [2.23, 5.213, -8.408], [-2.375, 2.721, -8.37], [-0.13, 9.863, -8.365], [-0.24, 4.913, -8.222], [-2.258, 7.678, -8.229], [0.512, 7.518, -7.094], [-3.012, 5.072, -7.092], [0.511, 2.49, -7.066], [2.016, 5.062, -7.065], [2.163, 7.589, -7.059], [-4.66, 4.995, -7.057], [0.378, 5.006, -6.996], [2.152, 2.548, -7.006], [0.076, 1.245, -6.251], [-2.592, 3.797, -6.25], [2.446, 6.306, -6.246], [0.086, 8.79, -6.249], [0.089, 6.291, -6.234], [2.436, 3.795, -6.218], [-2.601, 6.3, -6.233], [0.089, 3.756, -6.221], [-1.254, 1.256, -5.429], [3.783, 3.776, -5.421], [-1.253, 3.778, -5.423], [-1.258, 6.297, -5.419], [1.266, 8.815, -5.273], [1.265, 6.305, -5.26], [-3.78, 6.281, -5.263], [1.262, 3.776, -5.249], [-1.254, 5.036, -4.496], [-1.265, 2.516, -4.499], [-1.264, 7.556, -4.493], [3.782, 5.036, -4.494], [-3.779, 5.032, -4.408], [1.262, 7.559, -4.411], [1.259, 5.037, -4.405], [1.258, 2.513, -4.406], [0.0, 0.0, -3.561], [0.0, 2.518, -3.561], [-2.518, 2.518, -3.561], [-2.518, 5.036, -3.561], [2.518, 2.518, -3.561], [2.518, 5.036, -3.561], [0.0, 5.036, -3.561], [0.0, 7.553, -3.561], [0.0, 1.259, -2.67], [0.0, 3.777, -2.67], [-2.518, 3.777, -2.67], [-2.518, 6.294, -2.67], [2.518, 3.777, -2.67], [2.518, 6.294, -2.67], [0.0, 6.294, -2.67], [0.0, 8.812, -2.67], [-3.777, 3.777, -1.78], [1.259, 1.259, -1.78], [-1.259, 1.259, -1.78], [-1.259, 3.777, -1.78], [-1.259, 6.294, -1.78], [3.777, 3.777, -1.78], [1.259, 3.777, -1.78], [1.259, 6.294, -1.78], [-3.777, 5.036, -0.89], [1.259, 2.518, -0.89], [-1.259, 2.518, -0.89], [-1.259, 5.036, -0.89], [-1.259, 7.553, -0.89], [3.777, 5.036, -0.89], [1.259, 5.036, -0.89], [1.259, 7.553, -0.89], [-2.518, 2.518, 0.0], [-2.518, 5.036, 0.0], [0.0, 0.0, 0.0], [0.0, 2.518, 0.0], [0.0, 5.036, 0.0], [0.0, 7.553, 0.0], [2.518, 2.518, 0.0], [2.518, 5.036, 0.0], [-2.518, 3.777, 0.89], [-2.518, 6.294, 0.89], [0.0, 1.259, 0.89], [0.0, 3.777, 0.89], [0.0, 6.294, 0.89], [0.0, 8.812, 0.89], [2.518, 3.777, 0.89], [2.518, 6.294, 0.89], [-1.259, 1.259, 1.78], [-1.259, 3.777, 1.78], [-3.777, 3.777, 1.78], [1.259, 1.259, 1.78], [1.259, 3.777, 1.78], [1.259, 6.294, 1.78], [-1.259, 6.294, 1.78], [3.777, 3.777, 1.78], [-1.259, 2.518, 2.67], [-1.259, 5.036, 2.67], [-3.777, 5.036, 2.67], [1.259, 2.518, 2.67], [1.259, 5.036, 2.67], [1.259, 7.553, 2.67], [-1.259, 7.553, 2.67], [3.777, 5.036, 2.67], [0.0, 0.0, 3.561], [0.0, 2.518, 3.561], [-2.518, 2.518, 3.561], [-2.518, 5.036, 3.561], [2.518, 2.518, 3.561], [2.518, 5.036, 3.561], [0.0, 5.036, 3.561], [0.0, 7.553, 3.561], [2.512, 3.778, 4.44], [-2.527, 3.78, 4.444], [2.512, 6.299, 4.447], [-2.513, 6.292, 4.448], [0.004, 8.81, 4.454], [-0.005, 1.258, 4.453], [-0.007, 6.292, 4.455], [0.004, 3.775, 4.456], [3.764, 3.778, 5.317], [-3.768, 6.296, 5.318], [1.26, 6.294, 5.332], [-1.272, 3.78, 5.319], [-3.762, 3.778, 5.361], [3.758, 6.3, 5.35], [1.275, 3.778, 5.353], [-1.272, 6.293, 5.365], [1.259, 2.462, 6.221], [-1.283, 2.579, 6.224], [3.774, 4.98, 6.221], [-3.757, 5.09, 6.229], [1.272, 5.09, 6.238], [-1.282, 7.611, 6.23], [1.25, 7.503, 6.237], [-1.26, 4.979, 6.241], [-0.014, 2.534, 7.073], [0.011, 0.013, 7.077], [-0.03, 7.578, 7.103], [0.021, 5.056, 7.114], [2.494, 7.538, 7.179], [-2.532, 7.541, 7.18], [2.533, 5.018, 7.175], [-2.507, 5.02, 7.197], [-0.338, 1.286, 7.877], [0.346, 3.797, 7.91], [0.306, 8.852, 7.937], [-0.34, 6.344, 7.95], [3.017, 6.258, 7.993], [-2.045, 6.262, 8.012], [-3.012, 3.735, 8.011], [2.031, 3.733, 8.018], [0.286, 1.363, 9.087], [-0.231, 3.88, 9.141], [-0.356, 8.974, 9.178], [0.151, 6.516, 9.252], [-2.783, 3.566, 9.354], [2.865, 6.101, 9.363], [-2.271, 6.189, 9.374], [2.21, 3.603, 9.393], [-1.314, 7.67, 10.608], [-0.408, 0.557, 10.718], [1.604, 6.75, 10.775], [0.664, 3.663, 10.842], [-2.383, 4.739, 10.882], [-1.358, 2.659, 11.724], [0.623, 8.702, 11.738], [-0.362, 5.664, 11.748], [1.611, 1.658, 11.747], [2.656, 4.674, 11.759], [3.154, 6.185, 12.572], [2.194, 3.15, 12.592], [-3.913, 5.18, 12.603], [0.102, 7.191, 12.602], [-0.888, 4.169, 12.625], [0.136, 2.164, 13.506], [-2.907, 3.146, 13.504], [1.142, 5.174, 13.509], [-0.875, 9.198, 13.52], [-1.886, 6.19, 13.527], [3.153, 6.187, 14.404], [-0.884, 4.168, 14.42], [-3.898, 5.175, 14.415], [0.128, 7.186, 14.415], [2.146, 3.164, 14.417], [-1.385, 2.657, 15.316], [-0.373, 5.68, 15.32], [1.637, 1.654, 15.32], [0.634, 8.699, 15.32], [2.647, 4.675, 15.316], [-2.388, 4.676, 16.207], [-1.381, 7.696, 16.203], [0.632, 3.667, 16.207], [-0.375, 0.643, 16.204], [1.641, 6.688, 16.208], [-1.382, 2.66, 17.104], [-0.374, 5.683, 17.106], [1.638, 1.653, 17.106], [0.632, 8.702, 17.105], [2.646, 4.674, 17.103], [-0.879, 4.171, 18.002], [0.128, 7.192, 18.004], [2.143, 3.164, 18.001], [-3.901, 5.178, 18.003], [3.15, 6.185, 18.001], [-1.885, 6.186, 18.894], [4.158, 4.173, 18.898], [1.136, 5.177, 18.898], [0.129, 2.158, 18.897], [-2.893, 3.164, 18.894], [-0.879, 4.176, 19.789], [0.128, 7.193, 19.794], [2.145, 3.165, 19.786], [-3.9, 5.175, 19.789], [3.146, 6.187, 19.786], [-0.374, 5.688, 20.698], [0.63, 8.699, 20.698], [2.646, 4.676, 20.695], [1.633, 1.653, 20.687], [-1.378, 2.663, 20.687]]}, "structure_relaxed_in_r2scan": {"lattice_angstrom": [[5.035, 5.035, 0.0], [-5.035, 5.035, 0.0], [-1.117, 3.424, 34.265]], "species": ["Ta", "Ta", "Ta", "Ta", "Ta", "B", "B", "B", "B", "B", "B", "B", "B", "B", "B", "Ta", "Ta", "Ta", "Ta", "Ta", "O", "O", "O", "O", "O", "O", "O", "O", "C", "C", "C", "C", "C", "C", "C", "C", "C", "C", "C", "C", "C", "C", "C", "C", "C", "C", "C", "C", "C", "C", "C", "C", "C", "C", "C", "C", "C", "C", "C", "C", "C", "C", "C", "C", "C", "C", "C", "C", "C", "C", "C", "C", "C", "C", "C", "C", "C", "C", "C", "C", "C", "C", "C", "C", "C", "C", "C", "C", "C", "C", "C", "C", "C", "C", "C", "C", "C", "C", "C", "C", "C", "C", "C", "C", "C", "C", "C", "C", "C", "C", "C", "C", "C", "C", "C", "C", "C", "C", "C", "C", "C", "C", "C", "C", "C", "C", "C", "C", "C", "C", "C", "C", "C", "C", "C", "C", "C", "C", "C", "C", "C", "C", "C", "C", "C", "C", "C", "C", "C", "C", "C", "C", "C", "C", "C", "C", "C", "C", "C", "C", "C", "C", "C", "C", "C", "C", "C", "C", "C", "C", "C", "C", "O", "O", "O", "O", "O", "O", "O", "O", "Ta", "Ta", "Ta", "Ta", "Ta", "B", "B", "B", "B", "B", "B", "B", "B", "B", "B", "Ta", "Ta", "Ta", "Ta", "Ta", "B", "B", "B", "B", "B", "B", "B", "B", "B", "B", "Ta", "Ta", "Ta", "Ta", "Ta", "B", "B", "B", "B", "B", "B", "B", "B", "B", "B", "Ta", "Ta", "Ta", "Ta", "Ta", "B", "B", "B", "B", "B", "B", "B", "B", "B", "B"], "cartesian_positions_angstrom": [[0.757, 7.298, -12.653], [-3.272, 5.285, -12.652], [3.776, 6.294, -12.653], [2.768, 3.273, -12.632], [-0.253, 4.274, -12.627], [-0.226, 9.31, -11.724], [-2.292, 3.275, -11.723], [-1.258, 6.293, -11.711], [0.745, 2.275, -11.652], [1.772, 5.275, -11.652], [0.252, 0.76, -10.853], [2.265, 6.789, -10.852], [-0.774, 7.798, -10.842], [-1.744, 4.788, -10.841], [1.262, 3.774, -10.817], [-0.886, 2.802, -9.864], [3.404, 4.747, -9.863], [0.261, 5.859, -9.874], [-2.778, 6.73, -9.873], [1.261, 8.812, -9.812], [0.258, 7.435, -8.457], [-2.776, 5.154, -8.458], [0.293, 2.321, -8.406], [2.222, 5.233, -8.41], [-2.358, 2.708, -8.348], [-0.161, 9.887, -8.35], [-0.241, 4.9, -8.234], [-2.272, 7.688, -8.233], [0.511, 7.518, -7.101], [-3.026, 5.072, -7.102], [0.508, 2.49, -7.066], [2.011, 5.063, -7.071], [2.158, 7.586, -7.052], [-4.674, 5.002, -7.054], [0.377, 5.006, -7.012], [2.144, 2.547, -7.01], [0.068, 1.249, -6.247], [-2.597, 3.8, -6.252], [2.448, 6.302, -6.25], [0.076, 8.79, -6.253], [0.085, 6.289, -6.244], [2.439, 3.797, -6.232], [-2.601, 6.298, -6.242], [0.081, 3.758, -6.228], [-1.261, 1.259, -5.426], [3.776, 3.774, -5.427], [-1.26, 3.782, -5.43], [-1.257, 6.29, -5.432], [1.256, 8.811, -5.273], [1.264, 6.301, -5.263], [-3.781, 6.288, -5.262], [1.262, 3.777, -5.252], [-1.253, 5.036, -4.497], [-1.264, 2.522, -4.5], [-1.266, 7.549, -4.502], [3.781, 5.034, -4.499], [-3.779, 5.031, -4.413], [1.262, 7.556, -4.412], [1.26, 5.038, -4.406], [1.258, 2.516, -4.406], [0.0, 0.0, -3.561], [0.0, 2.518, -3.561], [-2.518, 2.518, -3.561], [-2.518, 5.036, -3.561], [2.518, 2.518, -3.561], [2.518, 5.036, -3.561], [0.0, 5.036, -3.561], [0.0, 7.553, -3.561], [0.0, 1.259, -2.67], [0.0, 3.777, -2.67], [-2.518, 3.777, -2.67], [-2.518, 6.294, -2.67], [2.518, 3.777, -2.67], [2.518, 6.294, -2.67], [0.0, 6.294, -2.67], [0.0, 8.812, -2.67], [-3.777, 3.777, -1.78], [1.259, 1.259, -1.78], [-1.259, 1.259, -1.78], [-1.259, 3.777, -1.78], [-1.259, 6.294, -1.78], [3.777, 3.777, -1.78], [1.259, 3.777, -1.78], [1.259, 6.294, -1.78], [-3.777, 5.036, -0.89], [1.259, 2.518, -0.89], [-1.259, 2.518, -0.89], [-1.259, 5.036, -0.89], [-1.259, 7.553, -0.89], [3.777, 5.036, -0.89], [1.259, 5.036, -0.89], [1.259, 7.553, -0.89], [-2.518, 2.518, 0.0], [-2.518, 5.036, 0.0], [0.0, 0.0, 0.0], [0.0, 2.518, 0.0], [0.0, 5.036, 0.0], [0.0, 7.553, 0.0], [2.518, 2.518, 0.0], [2.518, 5.036, 0.0], [-2.518, 3.777, 0.89], [-2.518, 6.294, 0.89], [0.0, 1.259, 0.89], [0.0, 3.777, 0.89], [0.0, 6.294, 0.89], [0.0, 8.812, 0.89], [2.518, 3.777, 0.89], [2.518, 6.294, 0.89], [-1.259, 1.259, 1.78], [-1.259, 3.777, 1.78], [-3.777, 3.777, 1.78], [1.259, 1.259, 1.78], [1.259, 3.777, 1.78], [1.259, 6.294, 1.78], [-1.259, 6.294, 1.78], [3.777, 3.777, 1.78], [-1.259, 2.518, 2.67], [-1.259, 5.036, 2.67], [-3.777, 5.036, 2.67], [1.259, 2.518, 2.67], [1.259, 5.036, 2.67], [1.259, 7.553, 2.67], [-1.259, 7.553, 2.67], [3.777, 5.036, 2.67], [0.0, 0.0, 3.561], [0.0, 2.518, 3.561], [-2.518, 2.518, 3.561], [-2.518, 5.036, 3.561], [2.518, 2.518, 3.561], [2.518, 5.036, 3.561], [0.0, 5.036, 3.561], [0.0, 7.553, 3.561], [2.519, 3.776, 4.446], [-2.52, 3.779, 4.449], [2.518, 6.299, 4.448], [-2.512, 6.293, 4.449], [0.008, 8.811, 4.455], [-0.005, 1.255, 4.454], [-0.005, 6.293, 4.457], [0.008, 3.778, 4.456], [3.771, 3.777, 5.321], [-3.767, 6.292, 5.322], [1.264, 6.294, 5.326], [-1.265, 3.779, 5.324], [-3.761, 3.777, 5.363], [3.761, 6.295, 5.354], [1.278, 3.777, 5.358], [-1.27, 6.294, 5.364], [1.264, 2.459, 6.224], [-1.274, 2.576, 6.225], [3.778, 4.978, 6.225], [-3.757, 5.087, 6.236], [1.28, 5.093, 6.235], [-1.278, 7.609, 6.233], [1.257, 7.5, 6.236], [-1.25, 4.981, 6.241], [-0.009, 2.531, 7.077], [0.01, 0.012, 7.087], [-0.02, 7.577, 7.107], [0.028, 5.057, 7.109], [2.502, 7.542, 7.184], [-2.529, 7.533, 7.185], [2.539, 5.023, 7.183], [-2.499, 5.019, 7.201], [-0.332, 1.284, 7.887], [0.355, 3.797, 7.903], [0.303, 8.851, 7.951], [-0.316, 6.336, 7.948], [3.025, 6.265, 7.999], [-2.029, 6.261, 8.014], [-3.009, 3.737, 8.017], [2.034, 3.734, 8.008], [0.293, 1.365, 9.095], [-0.226, 3.869, 9.141], [-0.322, 8.96, 9.202], [0.198, 6.491, 9.225], [-2.774, 3.552, 9.355], [2.876, 6.102, 9.366], [-2.24, 6.201, 9.375], [2.217, 3.62, 9.381], [-1.361, 7.673, 10.691], [-0.393, 0.542, 10.723], [1.594, 6.775, 10.749], [0.71, 3.672, 10.825], [-2.397, 4.755, 10.87], [-1.361, 2.676, 11.734], [0.631, 8.715, 11.756], [-0.343, 5.686, 11.755], [1.615, 1.659, 11.755], [2.656, 4.686, 11.764], [3.163, 6.199, 12.565], [2.185, 3.162, 12.616], [-3.904, 5.191, 12.63], [0.129, 7.197, 12.614], [-0.871, 4.185, 12.598], [0.136, 2.168, 13.538], [-2.889, 3.164, 13.548], [1.151, 5.181, 13.566], [-0.872, 9.211, 13.565], [-1.876, 6.202, 13.562], [3.157, 6.197, 14.438], [-0.87, 4.176, 14.442], [-3.893, 5.186, 14.44], [0.139, 7.201, 14.443], [2.157, 3.169, 14.447], [-1.37, 2.668, 15.347], [-0.365, 5.69, 15.348], [1.644, 1.662, 15.354], [0.642, 8.705, 15.352], [2.661, 4.685, 15.349], [-2.382, 4.685, 16.226], [-1.378, 7.707, 16.216], [0.648, 3.686, 16.22], [-0.365, 0.644, 16.225], [1.652, 6.686, 16.225], [-1.368, 2.668, 17.125], [-0.368, 5.69, 17.13], [1.647, 1.662, 17.133], [0.648, 8.709, 17.132], [2.661, 4.68, 17.132], [-0.863, 4.179, 18.047], [0.14, 7.199, 18.054], [2.157, 3.169, 18.048], [-3.892, 5.186, 18.049], [3.161, 6.194, 18.047], [-1.878, 6.181, 18.952], [4.165, 4.184, 18.957], [1.155, 5.179, 18.95], [0.144, 2.165, 18.962], [-2.878, 3.183, 18.954], [-0.864, 4.181, 19.83], [0.14, 7.199, 19.834], [2.162, 3.17, 19.826], [-3.891, 5.182, 19.829], [3.16, 6.195, 19.826], [-0.366, 5.693, 20.743], [0.65, 8.704, 20.742], [2.66, 4.681, 20.742], [1.647, 1.665, 20.732], [-1.365, 2.664, 20.733]]}}], "notes_on_the_results": {"notes": ["the search could add or remove atoms at the chemical potentials given, as if from a reservoir, and the interface energy includes what that gained; had the two crystals been their only source, with pure elements left over, the same cells would give −2.79 J/m², or less if those elements reacted in turn"]}, "run_times": ["structure search with the learned potential PET-MAD, 3 runs (212 to 258 atoms): 1,276 to 1,727 s each on 16 vCPUs (AMD EPYC, Intel Xeon).", "r²SCAN relaxation in our DFT code (240 atoms): 324 s on 16 vCPUs (AMD EPYC).", "r²SCAN single point in our DFT code (240 atoms): 476 s on 16 vCPUs (AMD EPYC)."]}